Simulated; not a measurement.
{"formula": "CeScS3", "space_group": "Pnma", "property": "band gap and magnetic moments under pressure", "method": {"name": "r²SCAN, from cells of slightly less and more volume with the shape and atoms relaxed, at 0 K", "program": "dft", "known_error": "In our tests of r²SCAN on nine mostly stiff crystals without moments, the gap's dE/d ln V was on average 1.0 eV from the measured one and its dE/dP 7 meV per GPa, though a soft crystal's error per GPa can be many times that, and those tests say nothing of a magnet's slopes."}, "notes": ["The remaining notes are on the crystal's structure and ground state.", "r²SCAN leaves the 4f electron of trivalent Ce at the Fermi level, which can make an insulator a metal. A partly filled 4f shell has several states in r²SCAN, and a calculation can end in one that is up to 0.1 eV per atom above the lowest.", "r²SCAN can choose the wrong magnetic order, or give one to a crystal that really has none."], "caution": "The crystal's structure or ground state is in some doubt; see the notes after the results.", "structure": {"cell": {"a": 7.184, "b": 9.58, "c": 6.533}, "sites": [["Ce", "4c", 0.0964, 0.25, 0.4659], ["Sc", "4a", 0, 0, 0], ["S", "4c", 0.4636, 0.25, 0.6245], ["S", "8d", 0.188, 0.5605, 0.6796]], "relaxed_in": "r²SCAN", "starting_structure": "a calculated one from the Materials Project"}, "values": {"gap_slope_with_pressure_meV_per_GPa": -18.8, "gap_slope_with_log_volume_eV": 1.43, "least_direct_gap_slope_with_log_volume_eV": 1.1, "log_moment_slope_with_log_volume": 0.18, "hydrostatic_bulk_modulus_GPa": 76.3}, "ground_state": {"method": "r²SCAN", "program": "dft", "energy_above_hull_meV_per_atom": 0, "band_gap_eV": 0.92, "magnetic_order": "antiferromagnetic", "kind_of_order_is_decided_in_this_method": false}, "notes_on_the_results": {"notes": ["With 2% less and more volume (steps of 0.02 in ln V), and the shape and atoms relaxed, in the same magnetic order, the pressure changes by +1.58 and −1.47 GPa, which is a bulk modulus of 76.3 GPa. Each 1% of volume changes a by 0.18%, b by 0.35% and c by 0.47%.", "The r²SCAN gap changes by −31 meV when squeezed and by +26 meV when stretched, so dE/d ln V is 1.43 eV and dE/dP is −18.8 meV per GPa.", "The least direct gap changes by −24 meV when squeezed and by +20 meV when stretched, so its dE/d ln V is 1.10 eV and its dE/dP is −14.5 meV per GPa.", "The integral of the spin density's size, which is 0.22 μB per atom, changes by −0.37% when squeezed and by +0.34% when stretched, so d ln m/d ln V is 0.18.", "The remaining notes are on the crystal's structure and ground state.", "The magnetic order is undecided, since the lowest states are too close to rank with confidence.", "The gap depends on the order: in r²SCAN and on the same k-points, another state, with a net moment of 0.5 μB per formula unit, has a gap that is 0.12 eV narrower.", "Beside the open 4f shell of trivalent Ce, the gap in r²SCAN usually opens at the 4f levels, and one of this size was typically a third of HSE06's in our tests."]}, "run_times": {"this_property": ["r²SCAN relaxation in a fixed cell, 8 runs (20 atoms, 96 k-points, spin-polarised): from 2.2 min (1 step) to 6.9 min (5 steps) on 16 vCPUs (AMD EPYC), summing to 34 min.", "r²SCAN single point with band energies, 3 runs (20 atoms, 96 k-points, bands at 54 k-points, spin-polarised): 2.5 to 2.6 min each on 16 vCPUs (AMD EPYC), summing to 7.6 min.", "Together these used 11 vCPU-hours."]}}